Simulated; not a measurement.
{"material": "amorphous P₁₅Te₅₀S₃₅", "nominal_atomic_percent": {"P": 15.0, "S": 35.0, "Te": 50.0}, "how_its_cells_were_made": "A learned potential (a NEP) cooled 6 melts of about 100 atoms (starting temperature 1200 K) at 0.7 K/ps, under 0.3 GPa, and another, PET-MAD, annealed them. VASP, in r²SCAN+rVV10 without spin, then relaxed each glass's atoms and volume at 0 K. The melts were cooled under a load, which was chosen to bring six trial glasses near their measured densities. So fast a quench leaves more disorder than a real glass has, and the composition may really crystallise or unmix.", "cell": "Number 3 of 6. One cell's values scatter about the glass's.", "atoms_in_the_cell": {"P": 14, "S": 34, "Te": 48}, "structure": {"method": "A learned potential's quench, last relaxed in r²SCAN+rVV10 by our DFT code.", "cubic_cell_side_angstrom": 14.324, "positions_angstrom": {"P": [[13.92, 5.29, 3.47], [8.03, 0.1, 4.45], [13.71, 13.7, 0.15], [9.26, 1.34, 6.82], [13.79, 12.15, 7.07], [11.61, 7.17, 5.12], [13.19, 10.71, 8.83], [4.17, 1.74, 10.88], [0.1, 9.24, 6.46], [7.41, 1.71, 9.76], [3.33, 0.87, 13.93], [8.04, 13.76, 11.78], [13.24, 2.5, 3.35], [2.14, 13.83, 12.5]], "S": [[3.78, 3.63, 10.6], [2.53, 11.96, 12.68], [1.04, 11.15, 6.06], [0.88, 13.43, 1.47], [0.11, 0.09, 12.59], [8.6, 14.3, 9.73], [13.31, 4.05, 1.82], [1.47, 7.95, 5.62], [5.44, 0.83, 9.44], [2.29, 2.52, 14.22], [13.12, 11.78, 10.45], [11.5, 9.64, 8.34], [9.86, 6.24, 5.14], [11.17, 1.31, 7.25], [9.74, 13.63, 3.59], [1.03, 2.19, 3.51], [12.88, 6.7, 6.59], [11.49, 9.27, 4.89], [8.04, 2.67, 7.99], [7.5, 2.94, 11.24], [12.62, 7.0, 3.24], [12.64, 11.87, 14.16], [8.33, 13.83, 6.62], [12.92, 4.02, 4.87], [12.24, 12.46, 5.83], [10.02, 13.9, 12.47], [12.39, 0.79, 0.54], [0.43, 9.3, 8.68], [5.05, 1.08, 12.68], [4.0, 14.11, 1.12], [0.3, 13.7, 8.01], [2.44, 0.52, 10.6], [7.62, 11.73, 11.4], [8.77, 2.1, 4.94]], "Te": [[0.69, 0.78, 5.5], [11.5, 2.17, 10.13], [7.26, 4.78, 3.32], [8.46, 10.01, 13.7], [3.91, 9.05, 10.69], [4.97, 3.33, 6.02], [6.06, 11.83, 8.24], [9.3, 10.13, 5.41], [1.71, 7.12, 1.91], [3.29, 6.87, 9.1], [5.88, 5.96, 8.83], [8.85, 8.43, 1.67], [3.76, 5.17, 2.0], [9.92, 4.69, 2.66], [4.26, 4.71, 13.63], [6.04, 7.36, 2.09], [9.29, 2.81, 0.54], [13.15, 10.56, 1.82], [9.79, 10.79, 9.91], [7.02, 7.95, 7.3], [8.48, 5.55, 13.28], [13.07, 7.79, 14.09], [11.41, 9.29, 12.29], [11.99, 3.4, 12.55], [10.89, 6.48, 11.77], [8.08, 8.59, 9.93], [1.2, 2.57, 7.67], [3.6, 9.38, 5.42], [12.09, 4.36, 8.52], [6.93, 13.7, 0.65], [6.95, 2.02, 1.93], [9.71, 13.81, 0.66], [3.59, 13.54, 5.23], [4.89, 10.14, 2.09], [9.93, 6.3, 9.14], [8.91, 11.07, 2.86], [4.41, 1.56, 3.97], [2.47, 4.51, 6.31], [5.09, 7.11, 5.02], [5.74, 10.84, 13.91], [5.98, 6.96, 13.25], [3.56, 11.25, 9.08], [0.73, 8.37, 12.23], [5.81, 11.65, 5.46], [0.28, 4.07, 11.91], [13.57, 12.89, 3.41], [2.73, 8.66, 14.23], [13.9, 6.05, 10.15]]}}, "density": {"method": "The volume that VASP's r²SCAN+rVV10 gave after the learned potential's quench.", "known_error": "It was about 4% under the measured density in 32 chalcogenide glasses and films.", "g_per_cm3": 4.32}, "thermal_conductivity": {"method": "Calculated by the harmonic theory of Allen and Feldman, in r²SCAN+rVV10 without spin, by our plane-wave PAW DFT code. That relaxed the cell's atoms again at its volume, to 0.003 eV/Å, and found its force constants by perturbation theory, at 300 eV and Γ. They were interpolated to 4×4×4 wavevectors. The long-ranged forces of the Born charges are left out in this cell, where the filled and empty levels at that k-point, which may be a defect's, lie within 0.5 eV, and the levels there are smeared by 0.05 eV. A mode's diffusivity sums its couplings to the others by the heat flux, and we gave that sum's delta function a Gaussian's standard deviation of 0.43 meV, which is four spacings of the lower half of the modes. The modes have Bose–Einstein statistics, and the structure is frozen at every temperature. Anharmonicity, the long free paths of sound waves, any electrons' heat and a film's interfaces are left out.", "known_error": "It usually reads low, and it failed its check on changes. For about 35 chalcogenide glasses and films at room temperature, it gave a median of about 0.75 of the measured value, and 0.6 to 1.15 for eight in ten. Most bulk selenides read about 0.7, as did Ge₂Sb₂Te₅, the best-measured film, while one laboratory's films and two Te-rich glasses mostly read high. It followed the changes among bulk Ge–Ga–Se glasses, but among like tellurides it did worse than assuming none. Other temperatures are unchecked, and many such glasses soften or crystallise below 600 K.", "at_300_k_w_per_m_k": 0.144, "along_x_y_and_z_at_300_k_w_per_m_k": [0.134, 0.158, 0.14], "by_temperature_w_per_m_k": {"100 K": 0.131, "150 K": 0.138, "200 K": 0.142, "250 K": 0.143, "300 K": 0.144, "400 K": 0.145, "500 K": 0.146, "600 K": 0.146}}, "run_times": ["r²SCAN+rVV10 relaxation, perturbation theory and Allen–Feldman sums in our DFT code (96 atoms): 639 s on 16 vCPUs (AMD EPYC)."]}